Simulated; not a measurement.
{"material": "amorphous C₅₈H₄₂ at 1.944 g/cm³", "nominal_atomic_percent": {"C": 58.0, "H": 42.0}, "how_its_cells_were_made": "Learned potentials (NEPs) cooled 6 melts of about 143 atoms (starting temperature 4000 K) at 8.8 to 35 K/ps, at the stated density. Of several coolings of each, the amorphous one of lowest energy was annealed by the learned potential PET-MAD. The amorphous ones were 5 from NEP89. VASP, in r²SCAN+rVV10 without spin, then relaxed each glass's atoms at 0 K. Springs hindered gas molecules from forming while it was hot. The density is an input. So fast a quench leaves far more dangling bonds than a real film has, and the composition may really crystallise or unmix.", "remarks": ["Some of these results are doubtful; see the notes after them."], "cell": "Number 4 of 5. One cell's values scatter about the glass's.", "atoms_in_the_cell": {"C": 82, "H": 60}, "structure": {"method": "A learned potential's quench, last relaxed in r²SCAN+rVV10 by our DFT code.", "cubic_cell_side_angstrom": 9.63, "positions_angstrom": {"C": [[0.78, 4.01, 3.03], [4.25, 4.94, 3.38], [4.75, 1.23, 9.55], [9.57, 7.27, 2.54], [0.14, 6.74, 1.16], [6.42, 3.49, 4.62], [2.17, 1.3, 5.35], [0.05, 0.4, 7.11], [9.29, 4.61, 0.01], [4.61, 7.25, 4.31], [1.9, 2.26, 4.38], [7.06, 1.03, 8.86], [0.56, 8.66, 6.77], [5.07, 7.37, 6.75], [2.34, 6.63, 3.09], [8.05, 8.37, 0.33], [2.6, 6.83, 1.81], [6.27, 1.97, 2.47], [5.88, 6.38, 4.35], [3.04, 0.12, 5.12], [9.1, 3.16, 4.84], [3.02, 8.62, 5.9], [3.3, 3.41, 8.24], [3.15, 4.71, 5.99], [6.14, 3.01, 6.05], [7.93, 3.67, 4.27], [4.9, 2.55, 0.49], [5.08, 1.43, 4.59], [2.2, 5.8, 9.45], [9.18, 6.76, 8.4], [5.62, 1.13, 8.46], [2.96, 0.32, 1.52], [9.3, 7.43, 7.07], [4.04, 0.09, 0.52], [6.77, 4.93, 2.64], [4.76, 5.17, 7.81], [3.68, 4.51, 7.32], [9.48, 3.2, 9.62], [7.22, 9.07, 8.93], [4.79, 8.6, 3.58], [7.59, 8.52, 1.74], [8.76, 0.54, 4.73], [2.07, 8.49, 7.11], [9.35, 5.29, 1.2], [2.5, 9.44, 8.25], [0.74, 3.21, 4.18], [5.69, 6.06, 7.11], [0.95, 6.91, 3.61], [3.06, 6.12, 5.43], [6.03, 5.19, 0.37], [3.49, 6.18, 3.95], [3.96, 7.39, 5.72], [9.13, 1.11, 6.04], [4.32, 3.53, 9.31], [0.03, 2.46, 8.44], [5.74, 4.92, 3.85], [5.87, 2.25, 3.86], [1.73, 0.94, 0.82], [9.14, 2.48, 6.11], [7.15, 6.78, 4.46], [7.82, 8.01, 4.15], [0.48, 0.81, 1.7], [6.24, 4.26, 1.48], [1.34, 0.27, 9.14], [8.96, 7.41, 0.07], [1.63, 6.87, 0.71], [9.29, 4.64, 7.15], [8.44, 7.91, 2.81], [9.38, 3.17, 7.25], [9.28, 4.56, 2.47], [5.08, 1.91, 6.03], [5.39, 0.75, 7.03], [8.06, 4.36, 3.09], [5.03, 4.69, 9.09], [0.41, 1.08, 8.27], [4.09, 0.31, 4.03], [2.55, 2.02, 3.12], [5.82, 2.98, 1.47], [3.62, 8.83, 9.04], [3.33, 0.97, 2.84], [9.24, 5.4, 8.42], [7.87, 9.05, 4.94]], "H": [[5.85, 8.82, 3.57], [3.31, 2.44, 7.75], [2.9, 0.72, 7.79], [2.65, 8.95, 1.85], [5.85, 8.04, 6.39], [7.88, 5.97, 4.48], [7.06, 2.54, 6.39], [1.96, 1.99, 0.59], [7.29, 1.49, 0.18], [0.06, 6.68, 6.38], [4.6, 0.03, 6.86], [3.44, 7.81, 9.34], [3.24, 6.01, 9.31], [2.2, 7.47, 7.49], [2.14, 4.84, 0.33], [4.73, 7.74, 7.68], [1.72, 4.21, 2.53], [4.87, 9.19, 1.03], [6.21, 8.66, 9.08], [2.28, 3.49, 8.63], [2.16, 4.25, 5.89], [1.69, 7.8, 0.18], [9.22, 0.76, 1.07], [0.76, 9.02, 9.41], [6.57, 8.11, 1.78], [7.47, 9.57, 2.0], [0.0, 0.23, 4.15], [8.27, 1.31, 4.13], [7.52, 8.74, 7.94], [6.31, 0.33, 6.66], [3.63, 6.74, 1.49], [7.32, 9.02, 5.87], [7.01, 5.4, 9.54], [8.31, 7.63, 6.67], [0.52, 4.98, 6.54], [1.72, 1.39, 6.31], [5.73, 6.18, 0.75], [1.76, 5.71, 8.47], [2.12, 2.51, 2.27], [5.87, 1.0, 2.18], [3.74, 3.99, 3.57], [0.55, 9.5, 2.23], [6.56, 6.27, 7.75], [1.03, 7.78, 4.27], [5.93, 3.77, 6.78], [6.96, 5.96, 2.34], [7.36, 1.9, 2.43], [4.49, 8.83, 8.42], [2.03, 6.42, 5.57], [9.57, 2.75, 0.96], [0.53, 8.65, 5.68], [4.51, 8.41, 2.55], [4.23, 5.03, 2.29], [7.75, 1.4, 8.11], [8.43, 4.91, 6.53], [0.58, 6.09, 4.24], [3.77, 4.09, 5.34], [6.09, 5.53, 6.26], [0.33, 1.59, 2.43], [4.09, 2.3, 6.25]]}}, "density": {"method": "It's an input.", "g_per_cm3": 1.94}, "pressure": {"method": "The static pressure at that density, in r²SCAN+rVV10 by our DFT code.", "known_error": "It was within 1.5 GPa of VASP's in 19 films. It depends on the quench, and isn't a prediction of a deposited film's stress.", "gpa": 8.4}, "thermal_conductivity": {"method": "Calculated by the harmonic theory of Allen and Feldman, in r²SCAN+rVV10 without spin, by our plane-wave PAW DFT code. That relaxed the cell's atoms again at its volume, to 0.003 eV/Å, and found its force constants by perturbation theory, at 500 eV and the k-point (¼, ¼, ¼). They were interpolated to 4×4×4 wavevectors. The long-ranged forces of the Born charges are left out in this cell, where the filled and empty levels at that k-point, which may be a defect's, lie within 0.5 eV, and the levels there are smeared by 0.05 eV. A mode's diffusivity sums its couplings to the others by the heat flux, and we gave that sum's delta function a Gaussian's standard deviation of 2.6 meV, which is four spacings of the lower half of the modes. The modes have Bose–Einstein statistics, and the structure is frozen at every temperature. Anharmonicity, the long free paths of sound waves, any electrons' heat and a film's interfaces are left out.", "known_error": "It failed its check, and can read far too low. For 17 films of silicon nitride, silicon and carbon at room temperature, it gave a median 0.7 of the measured value, and 0.4 to 1.0 for eight in ten. It told them apart no better than one constant does. Hydrogenated silicon came out at a third of the measured value, and a bulk diamond-like carbon at under a tenth. Three carbon films read 0.8 to 1.5 at room temperature, and 0.4 to 0.9 at 100 K.", "at_300_k_w_per_m_k": 1.09, "along_x_y_and_z_at_300_k_w_per_m_k": [0.856, 1.13, 1.3], "by_temperature_w_per_m_k": {"100 K": 0.369, "150 K": 0.594, "200 K": 0.791, "250 K": 0.956, "300 K": 1.09, "400 K": 1.3, "500 K": 1.44, "600 K": 1.54}}, "notes_on_the_results": {"remarks": ["1 of the 6 melts ended with crystallites or stacked layers, and is left out."]}, "run_times": ["r²SCAN+rVV10 relaxation, perturbation theory and Allen–Feldman sums in our DFT code (142 atoms): 661 s on 16 vCPUs (AMD EPYC)."]}